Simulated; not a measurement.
{"subject": "A step of wet etching: the Si–O bond of Si(C(CH₃)₃)(OH)₂–OSiH₃, attacked in water by HF, with 3 further water molecules", "context": "The cluster is a free molecule that stands for one site of a low-k film or a silane's monolayer, with no lattice to hold it. The etchant is met in dilute HF. Clusters and etchants are crossed systematically, so this needn't be a workable etch, and one step's rate isn't a film's etch rate.", "cluster_smiles": "CC(C)(C)[Si:1](O)(O)[O:2][SiH3]", "etchant_smiles": "[FH:3]", "numbered_atoms": "1 is the centre, 2 leaves it, and 3 or an atom like it attacks. Protons on N, O, S and halogens are free to move, so the names are of the starting forms.", "total_charge": 0, "method": {"search": "A learned potential (OrbMol-v2), with a correction for the solvent that we fitted to DFT, searched at random for the complexes, intermediates and saddles, with protons passing directly or by way of the other molecules. It kept only paths on which the named etchant breaks the named bond, though a water may bind the centre too, and which leave the cluster's other bonds whole. So an attack by another of the molecules, on another bond or on a capping group may be faster. Most of that search ran on a quicker network that we taught to copy the potential, which then refined the lowest. All structures are closed shells, so no path by way of radicals, or of the solid's own electrons and holes, was searched.", "structures_and_vibrations": "B3LYP-D4 in PySCF, in a C-PCM continuum of water with SMD's radii (but at least 2 Å for metals), then converged the lowest candidates, followed each saddle downhill to both its ends by relaxations in short steps, and gave the vibrations, by differences of its forces. Its basis is def2-SVP on H to F, and def2-TZVP on heavier atoms without the main groups' f functions, with diffuse functions on N, chalcogens and halogens. Every structure, vibration and energy here is from DFT or beyond. ", "energies": "Final energies are single points by PySCF, in the def2-TZVPD basis with density fitting, in SMD's continuum of water at 25 °C, with SMD18's radii for Br and I and at least 2 Å for each metal. Elements past Kr have def2's scalar-relativistic core potentials, and there is no other relativity, no spin–orbit coupling and no counterpoise correction. The second continuum is C-PCM, with 1.2 times the van der Waals radii (1.32 Å for H, and at least 2.4 Å for metals) and no surface tensions. The values in a vacuum are on the same structures. There most ions with two or more negative charges don't bind their last electrons, which only the basis holds in. CCSD(T) is a composite estimate of its basis limit in a vacuum, with ωB97M-V's solvation energy added: Hartree–Fock in quadruple zeta, MP2's correlation extrapolated from triple and quadruple zeta (both by PySCF), and Psi4's DLPNO-CCSD(T) less its local MP2 in triple zeta, with its normal cut-offs, but for a tight one on pairs and looser ones on triples. The bases are jun-cc-pV(n+d)Z for H, B to F and Al to Cl, cc-pwCVnZ for the d block, and aug-cc-pwCVnZ less its highest diffuse shell for the heavier p block, with core potentials from Cu on. The d block's outer cores and the heavier p block's d shells are correlated, and other cores are frozen. On 14 small reactions of ours, the local approximation was 0.014 eV (0.6% of their mean size) from canonical CCSD(T) on average, and at most 0.04 eV (3%), and bound every complex a little too weakly.", "charges_and_bond_orders": "Charges, Wiberg's bond orders (both in intrinsic atomic orbitals) and frontier levels are ωB97M-V's in SMD. Atoms are numbered by their lines in that point's own structure, and angles are in degrees.", "free_energies": "A free energy adds to each method's energy the zero-point and thermal terms of a rigid rotor and harmonic oscillator, with Grimme's free-rotor entropy for soft modes, at 1 mol/L. Each state is the lowest arrangement that was found for it, with no symmetry number or entropy of conformers, so values are for one bond. Changes of conformer and of hydrogen bonds, the moves of protons away from an intermediate's centre or within the reactants' and products' complexes, and a metal's uptake of water are all taken to be fast.", "barriers_and_rates": "The barrier is the largest rise in free energy along the path, from the separate reactants, their complex, or any intermediate that is reached before that rise's top. B3LYP-D4, with estimated thermal terms, judges which minima off the path are so reached. But where such a minimum seemed deep enough to raise the barrier, and its way in lay within about 30 kJ/mol of that top, ωB97M-V at 25 °C settles it for all methods. Every method's barrier is along the path that is lowest by ωB97M-V, which needn't be its own lowest. Rates are Eyring's, with no tunnelling or recrossing. The continuum is that of pure water at 25 °C at every temperature, which is a rough stand-in for a hot or concentrated bath, and its own entropy is counted in the energy. Bringing molecules together costs a gas's entropy here, so a barrier from the separate reactants probably grows too fast with temperature, by roughly 15 kJ/mol in 100 K, and these rates give no reliable activation energy."}, "known_errors": "These calculations missed their check against measurements, in every method. On 31 measured rates of molecules in water, ωB97M-V's barriers are 13 kJ/mol (17%) off on average, which is over a hundredfold in rate. It orders 49 of 53 clearly different pairs of molecules' rates rightly, but its differences are about as far off as the measured ones are large. Against 19 etch rates of Si, Ge and their compounds, each taken as one site's barrier, it's 27 kJ/mol (30%) off, and orders only 16 of 21 clear pairs rightly, so it doesn't predict selectivities. Its 22 activation energies are 30 kJ/mol (51%) too low on average. No molecule tested an oxidation, fluoride's attack on Si, or any bond of Si or Ge but Si–O, and nothing tested HfO₂, ZrO₂, a low-k film or any III–V compound but AlN. For Si–O bonds, ωB97M-V's barriers are 13 kJ/mol (19%) too high on average for four methylsiloxanes with H₃O⁺ and OH⁻, but 30 (30%) too low against six etch rates of silica. In our own tests, three new searches in place of the one, with an earlier and less thorough way of following them up, moved 102 barriers by 4 kJ/mol (6%) on average, 13 of them by over 10, and by at most 26. Converging and vibrating the structures again in a triple-zeta basis on every atom moved 21 smaller cases' barriers by 1.2 kJ/mol (1.4%) on average, and by at most 4. The forces leave out the grid's response. Adding it, on a finer grid, moved 34 structures' free energies by 0.3 kJ/mol on average (0.4% of a typical barrier), and by at most 3.", "separate_reactants": {"about": "The zero of every level is the cluster alone at 1 mol/L, and the etchant together with its waters at 1 mol/L, each in the continuum.", "cluster": {"centre": "Si5", "centre's_charge": 1.82, "centre's_neighbours": [{"atoms": "Si5–O8", "group": "O(Si), which leaves", "length_ang": 1.633, "bond_order": 0.73, "charge": -1.01, "hydrogen_bonds_accepted": 0}, {"atoms": "Si5–C2", "group": "C(C)(C)(C)", "length_ang": 1.872, "bond_order": 0.73, "charge": -0.37, "angle_from_the_leaving_atom": 112}, {"atoms": "Si5–O6", "group": "OH", "length_ang": 1.651, "bond_order": 0.75, "charge": -0.91, "hydrogen_bonds_accepted": 0, "angle_from_the_leaving_atom": 103}, {"atoms": "Si5–O7", "group": "OH", "length_ang": 1.649, "bond_order": 0.76, "charge": -0.91, "hydrogen_bonds_accepted": 0, "angle_from_the_leaving_atom": 111}], "highest_filled_eV": -9.953, "lowest_empty_eV": 0.786}, "etchant_with_its_waters": {"molecules": "HF + 3 H₂O", "highest_filled_eV": -11.694}}, "mechanism": "associative: the centre takes a new group, and the bond breaks afterwards", "lowest_path_found": [{"point": "the reactants' complex", "molecules": "Si₂C₄H₁₄O₃ + HF + 3 H₂O", "free_energy_at_25_C_kJ_per_mol": {"ωB97M-V": 20.3, "PBE0-D3(BJ)": 14.9, "r²SCAN-D4": 13.6, "LC-ωPBE-D3(BJ)": 20.5, "ωB97M-V in C-PCM": 19.9}, "energy_without_thermal_terms_by_ωB97M-V_kJ_per_mol": -36.0, "centre": "Si5", "centre's_charge": 1.81, "centre's_neighbours": [{"atoms": "Si5–O8", "group": "O(Si), which leaves", "length_ang": 1.631, "bond_order": 0.73, "charge": -1.01, "hydrogen_bonds_accepted": 0}, {"atoms": "Si5–C2", "group": "C(C)(C)(C)", "length_ang": 1.873, "bond_order": 0.74, "charge": -0.37, "angle_from_the_leaving_atom": 110}, {"atoms": "Si5–O6", "group": "OH", "length_ang": 1.662, "bond_order": 0.71, "charge": -0.87, "hydrogen_bonds_accepted": 1, "angle_from_the_leaving_atom": 109}, {"atoms": "Si5–O7", "group": "OH", "length_ang": 1.64, "bond_order": 0.76, "charge": -0.9, "hydrogen_bonds_accepted": 1, "angle_from_the_leaving_atom": 106}]}, {"point": "saddle 1", "what": "Between the two ends of its descents, Si5–F10 forms and H28 moves from F10 to O13.", "unstable_mode_per_cm": "162i", "that_mode_mostly_changes": ["Si5–F10", "F10–H28"], "free_energy_at_25_C_kJ_per_mol": {"ωB97M-V": 76.0, "PBE0-D3(BJ)": 81.1, "r²SCAN-D4": 71.2, "LC-ωPBE-D3(BJ)": 82.4, "ωB97M-V in C-PCM": 85.7}, "energy_without_thermal_terms_by_ωB97M-V_kJ_per_mol": 11.5, "centre": "Si5", "centre's_charge": 1.78, "centre's_neighbours": [{"atoms": "Si5–O8", "group": "O(Si), which leaves", "length_ang": 1.697, "bond_order": 0.62, "charge": -1.03, "hydrogen_bonds_accepted": 0}, {"atoms": "Si5–C2", "group": "C(C)(C)(C)", "length_ang": 1.909, "bond_order": 0.72, "charge": -0.35, "angle_from_the_leaving_atom": 103}, {"atoms": "Si5–O6", "group": "OH", "length_ang": 1.688, "bond_order": 0.69, "charge": -0.87, "hydrogen_bonds_accepted": 1, "angle_from_the_leaving_atom": 95}, {"atoms": "Si5–O7", "group": "OH", "length_ang": 1.668, "bond_order": 0.73, "charge": -0.9, "hydrogen_bonds_accepted": 0, "angle_from_the_leaving_atom": 96}, {"atoms": "Si5–F10", "group": "F", "length_ang": 2.16, "bond_order": 0.22, "charge": -0.62, "hydrogen_bonds_accepted": 1, "angle_from_the_leaving_atom": 169}], "other_changing_bonds": [{"atoms": "F10–H28", "length_ang": 1.297, "bond_order": 0.28}, {"atoms": "O13–H28", "length_ang": 1.086, "bond_order": 0.55}]}, {"point": "intermediate 1", "what": "an adduct", "molecules": "Si₂C₄H₁₄O₃F⁻ + H₃O⁺ + 2 H₂O", "free_energy_at_25_C_kJ_per_mol": {"ωB97M-V": 69.8, "PBE0-D3(BJ)": 73.9, "r²SCAN-D4": 64.4, "LC-ωPBE-D3(BJ)": 74.2, "ωB97M-V in C-PCM": 80.0}, "energy_without_thermal_terms_by_ωB97M-V_kJ_per_mol": -1.6, "centre": "Si5", "centre's_charge": 1.79, "centre's_neighbours": [{"atoms": "Si5–O8", "group": "O(Si), which leaves", "length_ang": 1.814, "bond_order": 0.48, "charge": -0.98, "hydrogen_bonds_accepted": 1}, {"atoms": "Si5–C2", "group": "C(C)(C)(C)", "length_ang": 1.919, "bond_order": 0.7, "charge": -0.36, "angle_from_the_leaving_atom": 96}, {"atoms": "Si5–O6", "group": "OH", "length_ang": 1.711, "bond_order": 0.66, "charge": -0.87, "hydrogen_bonds_accepted": 1, "angle_from_the_leaving_atom": 87}, {"atoms": "Si5–O7", "group": "OH", "length_ang": 1.689, "bond_order": 0.7, "charge": -0.9, "hydrogen_bonds_accepted": 0, "angle_from_the_leaving_atom": 87}, {"atoms": "Si5–F10", "group": "F", "length_ang": 1.767, "bond_order": 0.46, "charge": -0.67, "hydrogen_bonds_accepted": 0, "angle_from_the_leaving_atom": 169}], "imaginary_modes_counted_as_real_per_cm": ["49i"]}, {"point": "saddle 2", "what": "Between the two ends of its descents, H31 moves from O12 to O8.", "unstable_mode_per_cm": "587i", "that_mode_mostly_changes": ["O8–H31", "O12–H31"], "free_energy_at_25_C_kJ_per_mol": {"ωB97M-V": 62.8, "PBE0-D3(BJ)": 66.7, "r²SCAN-D4": 57.3, "LC-ωPBE-D3(BJ)": 66.4, "ωB97M-V in C-PCM": 68.7}, "energy_without_thermal_terms_by_ωB97M-V_kJ_per_mol": -0.8, "note": "By ωB97M-V, with the thermal terms, it lies under a neighbouring minimum, and so is no barrier from that side.", "centre": "Si5", "centre's_charge": 1.79, "centre's_neighbours": [{"atoms": "Si5–O8", "group": "O(Si), which leaves", "length_ang": 1.876, "bond_order": 0.42, "charge": -0.92, "hydrogen_bonds_accepted": 1}, {"atoms": "Si5–C2", "group": "C(C)(C)(C)", "length_ang": 1.914, "bond_order": 0.71, "charge": -0.36, "angle_from_the_leaving_atom": 95}, {"atoms": "Si5–O6", "group": "OH", "length_ang": 1.682, "bond_order": 0.71, "charge": -0.89, "hydrogen_bonds_accepted": 0, "angle_from_the_leaving_atom": 85}, {"atoms": "Si5–O7", "group": "OH", "length_ang": 1.701, "bond_order": 0.68, "charge": -0.87, "hydrogen_bonds_accepted": 1, "angle_from_the_leaving_atom": 86}, {"atoms": "Si5–F10", "group": "F", "length_ang": 1.741, "bond_order": 0.48, "charge": -0.65, "hydrogen_bonds_accepted": 0, "angle_from_the_leaving_atom": 169}], "other_changing_bonds": [{"atoms": "O8–H31", "length_ang": 1.219, "bond_order": 0.4}, {"atoms": "O12–H31", "length_ang": 1.198, "bond_order": 0.43}]}, {"point": "intermediate 2", "what": "an adduct", "molecules": "Si₂C₄H₁₅O₃F + 3 H₂O", "free_energy_at_25_C_kJ_per_mol": {"ωB97M-V": 56.8, "PBE0-D3(BJ)": 64.5, "r²SCAN-D4": 58.2, "LC-ωPBE-D3(BJ)": 63.1, "ωB97M-V in C-PCM": 55.9}, "energy_without_thermal_terms_by_ωB97M-V_kJ_per_mol": -10.5, "centre": "Si5", "centre's_charge": 1.8, "centre's_neighbours": [{"atoms": "Si5–O8", "group": "OH(Si), which leaves", "length_ang": 1.975, "bond_order": 0.33, "charge": -0.84, "hydrogen_bonds_accepted": 0}, {"atoms": "Si5–C2", "group": "C(C)(C)(C)", "length_ang": 1.906, "bond_order": 0.72, "charge": -0.36, "angle_from_the_leaving_atom": 95}, {"atoms": "Si5–O6", "group": "OH", "length_ang": 1.686, "bond_order": 0.69, "charge": -0.87, "hydrogen_bonds_accepted": 1, "angle_from_the_leaving_atom": 83}, {"atoms": "Si5–O7", "group": "OH", "length_ang": 1.672, "bond_order": 0.72, "charge": -0.89, "hydrogen_bonds_accepted": 0, "angle_from_the_leaving_atom": 81}, {"atoms": "Si5–F10", "group": "F", "length_ang": 1.709, "bond_order": 0.51, "charge": -0.64, "hydrogen_bonds_accepted": 0, "angle_from_the_leaving_atom": 169}], "imaginary_modes_counted_as_real_per_cm": ["15i"]}, {"point": "saddle 3", "what": "Between the two ends of its descents, Si5–O8 breaks.", "unstable_mode_per_cm": "125i", "that_mode_mostly_changes": ["Si5–O8"], "free_energy_at_25_C_kJ_per_mol": {"ωB97M-V": 54.4, "PBE0-D3(BJ)": 64.4, "r²SCAN-D4": 57.9, "LC-ωPBE-D3(BJ)": 64.3, "ωB97M-V in C-PCM": 54.2}, "energy_without_thermal_terms_by_ωB97M-V_kJ_per_mol": -9.0, "note": "By ωB97M-V, with the thermal terms, it lies under a neighbouring minimum, and so is no barrier from that side.", "centre": "Si5", "centre's_charge": 1.82, "centre's_neighbours": [{"atoms": "Si5–O8", "group": "OH(Si), which leaves", "length_ang": 2.322, "bond_order": 0.18, "charge": -0.87, "hydrogen_bonds_accepted": 0}, {"atoms": "Si5–C2", "group": "C(C)(C)(C)", "length_ang": 1.898, "bond_order": 0.75, "charge": -0.36, "angle_from_the_leaving_atom": 88}, {"atoms": "Si5–O6", "group": "OH", "length_ang": 1.669, "bond_order": 0.71, "charge": -0.87, "hydrogen_bonds_accepted": 1, "angle_from_the_leaving_atom": 78}, {"atoms": "Si5–O7", "group": "OH", "length_ang": 1.656, "bond_order": 0.74, "charge": -0.88, "hydrogen_bonds_accepted": 0, "angle_from_the_leaving_atom": 77}, {"atoms": "Si5–F10", "group": "F", "length_ang": 1.667, "bond_order": 0.57, "charge": -0.61, "hydrogen_bonds_accepted": 0, "angle_from_the_leaving_atom": 169}]}, {"point": "the products' complex", "molecules": "SiC₄H₁₁O₂F + SiH₄O + 3 H₂O", "free_energy_at_25_C_kJ_per_mol": {"ωB97M-V": 7.8, "PBE0-D3(BJ)": 6.3, "r²SCAN-D4": 3.4, "LC-ωPBE-D3(BJ)": 13.8, "ωB97M-V in C-PCM": 6.0}, "energy_without_thermal_terms_by_ωB97M-V_kJ_per_mol": -49.3, "centre": "Si5", "centre's_charge": 1.85, "centre's_neighbours": [{"atoms": "Si5–O8", "group": "OH(Si), which leaves", "length_ang": 3.664, "bond_order": 0, "charge": -0.9, "hydrogen_bonds_accepted": 1}, {"atoms": "Si5–C2", "group": "C(C)(C)(C)", "length_ang": 1.87, "bond_order": 0.75, "charge": -0.37}, {"atoms": "Si5–O6", "group": "OH", "length_ang": 1.63, "bond_order": 0.81, "charge": -0.93, "hydrogen_bonds_accepted": 0}, {"atoms": "Si5–O7", "group": "OH", "length_ang": 1.642, "bond_order": 0.76, "charge": -0.9, "hydrogen_bonds_accepted": 1}, {"atoms": "Si5–F10", "group": "F", "length_ang": 1.626, "bond_order": 0.61, "charge": -0.59, "hydrogen_bonds_accepted": 0}], "imaginary_modes_counted_as_real_per_cm": ["2i"]}], "barrier": {"at_25_C_kJ_per_mol": {"ωB97M-V": 76.0, "PBE0-D3(BJ)": 81.1, "r²SCAN-D4": 71.2, "LC-ωPBE-D3(BJ)": 82.4, "ωB97M-V in C-PCM": 85.7}, "range_over_the_methods_kJ_per_mol": 14.5, "that_range_as_percent_of_ωB97M-V's_barrier": 19, "by_ωB97M-V_it_runs": "from the separate reactants to saddle 1", "its_parts_by_ωB97M-V_kJ_per_mol": {"energy_in_a_vacuum": 20.2, "the_continuum": -8.7, "zero_point_energy": 10.1, "thermal_enthalpy": -2.3, "minus_T_times_entropy": 56.7}, "the_same_rise_by_the_structures'_B3LYP-D4_kJ_per_mol": 87.4}, "rates": [{"celsius": 25, "barrier_by_ωB97M-V_kJ_per_mol": 76.0, "log10_of_the_rate_per_second_with_1_mol_per_L_of_etchant": {"ωB97M-V": -0.5, "PBE0-D3(BJ)": -1.4, "r²SCAN-D4": 0.3, "LC-ωPBE-D3(BJ)": -1.6, "ωB97M-V in C-PCM": -2.2}, "log10_of_the_dilute_rate_constant_from_the_separate_reactants_by_ωB97M-V_L_per_mol_s": -0.5}, {"celsius": 80, "barrier_by_ωB97M-V_kJ_per_mol": 86.9, "log10_of_the_rate_per_second_with_1_mol_per_L_of_etchant": {"ωB97M-V": 0.0, "PBE0-D3(BJ)": -0.7, "r²SCAN-D4": 0.7, "LC-ωPBE-D3(BJ)": -0.9, "ωB97M-V in C-PCM": -1.4}}], "another_path": {"mechanism": "associative: the centre takes a new group, and the bond breaks afterwards", "points": ["the reactants' complex", {"point": "saddle 4", "what": "Between the two ends of its descents, Si5–F10 forms, H28 moves from F10 to O13, H30 moves from O11 to O6 and H34 moves from O13 to O11.", "unstable_mode_per_cm": "334i", "that_mode_mostly_changes": ["O11–H34", "O13–H34"], "free_energy_at_25_C_kJ_per_mol": {"ωB97M-V": 83.7, "PBE0-D3(BJ)": 87.0, "r²SCAN-D4": 74.7, "LC-ωPBE-D3(BJ)": 88.2, "ωB97M-V in C-PCM": 95.6}, "energy_without_thermal_terms_by_ωB97M-V_kJ_per_mol": 22.4, "centre": "Si5", "centre's_charge": 1.77, "centre's_neighbours": [{"atoms": "Si5–O8", "group": "O(Si), which leaves", "length_ang": 1.739, "bond_order": 0.57, "charge": -1.04, "hydrogen_bonds_accepted": 0}, {"atoms": "Si5–C2", "group": "C(C)(C)(C)", "length_ang": 1.918, "bond_order": 0.71, "charge": -0.35, "angle_from_the_leaving_atom": 96}, {"atoms": "Si5–O6", "group": "OH", "length_ang": 1.701, "bond_order": 0.67, "charge": -0.86, "hydrogen_bonds_accepted": 1, "angle_from_the_leaving_atom": 92}, {"atoms": "Si5–O7", "group": "OH", "length_ang": 1.689, "bond_order": 0.71, "charge": -0.9, "hydrogen_bonds_accepted": 0, "angle_from_the_leaving_atom": 91}, {"atoms": "Si5–F10", "group": "F", "length_ang": 1.884, "bond_order": 0.36, "charge": -0.61, "hydrogen_bonds_accepted": 1, "angle_from_the_leaving_atom": 171}], "other_changing_bonds": [{"atoms": "O6–H30", "length_ang": 1.563, "bond_order": 0.17}, {"atoms": "F10–H28", "length_ang": 1.479, "bond_order": 0.17}, {"atoms": "O11–H30", "length_ang": 1.021, "bond_order": 0.67}, {"atoms": "O11–H34", "length_ang": 1.277, "bond_order": 0.36}, {"atoms": "O13–H28", "length_ang": 1.022, "bond_order": 0.66}, {"atoms": "O13–H34", "length_ang": 1.151, "bond_order": 0.48}]}, {"point": "intermediate 3", "what": "an adduct", "molecules": "Si₂C₄H₁₅O₃F + 3 H₂O", "free_energy_at_25_C_kJ_per_mol": {"ωB97M-V": 40.7, "PBE0-D3(BJ)": 50.7, "r²SCAN-D4": 41.3, "LC-ωPBE-D3(BJ)": 50.6, "ωB97M-V in C-PCM": 41.6}, "energy_without_thermal_terms_by_ωB97M-V_kJ_per_mol": -29.5, "centre": "Si5", "centre's_charge": 1.79, "centre's_neighbours": [{"atoms": "Si5–O8", "group": "O(Si), which leaves", "length_ang": 1.667, "bond_order": 0.69, "charge": -1.01, "hydrogen_bonds_accepted": 0}, {"atoms": "Si5–C2", "group": "C(C)(C)(C)", "length_ang": 1.906, "bond_order": 0.73, "charge": -0.35, "angle_from_the_leaving_atom": 119}, {"atoms": "Si5–O6", "group": "OH", "length_ang": 1.686, "bond_order": 0.7, "charge": -0.87, "hydrogen_bonds_accepted": 1, "angle_from_the_leaving_atom": 120}, {"atoms": "Si5–O7", "group": "OH₂", "length_ang": 1.967, "bond_order": 0.36, "charge": -0.71, "hydrogen_bonds_accepted": 0, "angle_from_the_leaving_atom": 83}, {"atoms": "Si5–F10", "group": "F", "length_ang": 1.719, "bond_order": 0.5, "charge": -0.63, "hydrogen_bonds_accepted": 0, "angle_from_the_leaving_atom": 92}]}, {"point": "saddle 5", "what": "Between the two ends of its descents, H24 moves from O6 to O13 and H34 moves from O13 to O12.", "unstable_mode_per_cm": "448i", "that_mode_mostly_changes": ["O6–H24", "O13–H24"], "free_energy_at_25_C_kJ_per_mol": {"ωB97M-V": 68.6, "PBE0-D3(BJ)": 72.0, "r²SCAN-D4": 61.0, "LC-ωPBE-D3(BJ)": 71.8, "ωB97M-V in C-PCM": 76.5}, "energy_without_thermal_terms_by_ωB97M-V_kJ_per_mol": 8.2, "note": "By ωB97M-V, with the thermal terms, it lies under a neighbouring minimum, and so is no barrier from that side.", "centre": "Si5", "centre's_charge": 1.8, "centre's_neighbours": [{"atoms": "Si5–O8", "group": "O(Si), which leaves", "length_ang": 1.759, "bond_order": 0.54, "charge": -1.02, "hydrogen_bonds_accepted": 1}, {"atoms": "Si5–C2", "group": "C(C)(C)(C)", "length_ang": 1.913, "bond_order": 0.7, "charge": -0.36, "angle_from_the_leaving_atom": 98}, {"atoms": "Si5–O6", "group": "OH", "length_ang": 1.759, "bond_order": 0.57, "charge": -0.77, "hydrogen_bonds_accepted": 1, "angle_from_the_leaving_atom": 86}, {"atoms": "Si5–O7", "group": "OH", "length_ang": 1.687, "bond_order": 0.72, "charge": -0.89, "hydrogen_bonds_accepted": 0, "angle_from_the_leaving_atom": 90}, {"atoms": "Si5–F10", "group": "F", "length_ang": 1.763, "bond_order": 0.46, "charge": -0.66, "hydrogen_bonds_accepted": 0, "angle_from_the_leaving_atom": 167}], "other_changing_bonds": [{"atoms": "O6–H24", "length_ang": 1.238, "bond_order": 0.38}, {"atoms": "O12–H34", "length_ang": 1.531, "bond_order": 0.19}, {"atoms": "O13–H24", "length_ang": 1.178, "bond_order": 0.45}, {"atoms": "O13–H34", "length_ang": 1.03, "bond_order": 0.65}]}, "intermediate 1", "saddle 2", "intermediate 2", "saddle 3", "the products' complex"], "barrier_at_25_C_kJ_per_mol": {"ωB97M-V": 83.7, "PBE0-D3(BJ)": 87.0, "r²SCAN-D4": 74.7, "LC-ωPBE-D3(BJ)": 88.2, "ωB97M-V in C-PCM": 95.6}}, "net_reaction": {"about": "That bond's reaction with the neutral reagent, between separate molecules in the continuum with no explicit water, each at 1 mol/L but for water, which is pure. Against eight measured equilibria, ωB97M-V's net reactions are 28 kJ/mol (109%) too favourable for the four in which HF replaces a borate's OH, and 6 (47%) off on average for the rest. Against the NBS tables (Wagman et al., J. Phys. Chem. Ref. Data 11, Suppl. 2, 1982), ωB97M-V in SMD hydrates a lone HF 14 kJ/mol (43%) too weakly, and a water 4 kJ/mol (16%) too strongly, which by itself makes the side with HF too high.", "smiles": "CC(C)(C)[Si](O)(O)O[SiH3] + F >> CC(C)(C)[Si](O)(O)F + O[SiH3]", "free_energy_at_25_C_kJ_per_mol": {"ωB97M-V": -33.7, "PBE0-D3(BJ)": -32.2, "r²SCAN-D4": -37.5, "LC-ωPBE-D3(BJ)": -30.1, "CCSD(T)": -32.5, "ωB97M-V in C-PCM": -29.9}, "energy_without_thermal_terms_by_ωB97M-V_kJ_per_mol": -25.7}, "other_saddles_or_held_points": {"about": "These are the structures' own B3LYP-D4 energies, with no thermal terms, above the reactants' complex. None is on the paths above.", "list": [{"between": ["intermediate 3", "intermediate 2"], "is_a_saddle": true, "energy_kJ_per_mol": 71.7, "changing_bonds_ang": ["O–H 1.54", "O–H 1.55", "O–H 1.03", "O–H 1.20", "O–H 1.03", "O–H 1.22"]}, {"between": ["the reactants' complex", "intermediate 2"], "is_a_saddle": true, "energy_kJ_per_mol": 84.3, "changing_bonds_ang": ["Si–F 2.31", "O–H 1.57", "O–H 1.02", "O–H 1.09", "O–H 1.36"]}]}, "starts_in_the_search": 9737, "series": ["Si(OH)₂R–OSiH₃, in which what changes is the group R on the centre", "Si(C(CH₃)₃)(OH)₂–OSiH₃ with each etchant"], "structures_ang": {"the separate cluster": ["C -1.239 -0.983 0.776", "C 0.163 -0.342 0.846", "C 0.080 0.992 1.616", "C 1.131 -1.299 1.576", "Si 0.799 -0.011 -0.883", "O 2.287 0.704 -0.912", "O 0.829 -1.455 -1.679", "O -0.128 1.066 -1.688", "Si -1.577 1.550 -2.287", "H -1.968 -0.327 0.274", "H -1.616 -1.169 1.797", "H -1.225 -1.946 0.243", "H 1.065 1.478 1.702", "H -0.608 1.703 1.130", "H -0.294 0.812 2.639", "H 2.148 -0.879 1.646", "H 0.775 -1.478 2.606", "H 1.200 -2.275 1.072", "H 3.021 0.239 -0.483", "H 1.187 -1.486 -2.579", "H -2.329 0.385 -2.813", "H -1.330 2.518 -3.381", "H -2.370 2.203 -1.218"], "the reactants' complex": ["C -1.078 0.824 2.247", "C -1.477 1.059 0.775", "C -2.954 0.658 0.570", "C -1.295 2.550 0.422", "Si -0.393 0.024 -0.347", "O -0.574 -1.599 -0.040", "O 1.215 0.309 -0.195", "O -0.757 0.307 -1.912", "Si -0.373 0.966 -3.367", "F 2.762 -3.055 1.635", "O 2.692 -1.224 -1.985", "O 1.619 -3.188 -0.452", "O 2.456 -0.377 2.058", "H -1.191 -0.232 2.540", "H -1.724 1.426 2.911", "H -0.035 1.121 2.442", "H -3.280 0.819 -0.470", "H -3.603 1.268 1.222", "H -3.132 -0.400 0.823", "H -1.931 3.172 1.076", "H -0.252 2.879 0.560", "H -1.583 2.761 -0.621", "H -1.464 -1.978 0.024", "H 1.668 0.082 0.668", "H -0.105 -0.118 -4.342", "H -1.520 1.779 -3.836", "H 0.827 1.827 -3.240", "H 2.280 -0.548 -1.399", "H 3.647 -1.079 -1.913", "H 2.100 -2.578 -1.074", "H 0.754 -2.730 -0.303", "H 2.261 -3.132 0.710", "H 2.582 -1.351 2.003", "H 1.859 -0.241 2.810"], "saddle 1": ["C 0.131 -2.043 0.054", "C -0.595 -0.764 -0.409", "C -1.390 -0.168 0.771", "C -1.599 -1.180 -1.507", "Si 0.596 0.561 -1.096", "O 0.625 2.049 -0.298", "O 1.944 0.050 -1.934", "O -0.233 1.149 -2.456", "Si -0.152 1.045 -4.081", "F 1.940 0.117 0.536", "O 0.089 -1.367 3.802", "O 0.284 2.718 2.310", "O 1.602 0.560 2.852", "H -0.615 -2.803 0.349", "H 0.744 -2.478 -0.752", "H 0.788 -1.860 0.914", "H -1.968 0.720 0.467", "H -0.736 0.127 1.602", "H -2.107 -0.914 1.157", "H -2.271 -1.962 -1.112", "H -2.223 -0.340 -1.843", "H -1.092 -1.599 -2.392", "H 0.196 2.732 -0.836", "H 2.636 -0.288 -1.347", "H 0.958 1.872 -4.625", "H -1.429 1.550 -4.646", "H 0.046 -0.354 -4.543", "H 1.767 0.326 1.804", "H -0.267 -1.849 3.037", "H 0.582 -2.031 4.309", "H -0.661 2.683 2.525", "H 0.342 2.508 1.341", "H 1.026 -0.172 3.240", "H 1.042 1.408 2.807"], "intermediate 1": ["C -0.479 1.178 -1.427", "C 0.254 -0.180 -1.397", "C 1.687 0.034 -0.871", "C 0.377 -0.708 -2.843", "Si -0.760 -1.389 -0.305", "O -2.168 -0.815 0.480", "O -0.226 -2.986 -0.171", "O 0.122 -1.051 1.244", "Si 1.068 -2.072 2.124", "F -1.824 -1.888 -1.624", "O 1.450 3.045 1.061", "O -0.009 1.244 2.259", "O -2.517 1.456 1.846", "H -1.493 1.086 -1.848", "H -0.575 1.616 -0.423", "H 0.076 1.901 -2.054", "H 1.708 0.503 0.121", "H 2.244 0.691 -1.564", "H 2.242 -0.916 -0.802", "H 1.012 -0.026 -3.437", "H 0.847 -1.705 -2.875", "H -0.598 -0.781 -3.343", "H -2.768 2.156 1.223", "H -2.468 0.620 1.303", "H 2.217 -2.612 1.359", "H 1.613 -1.259 3.245", "H 0.303 -3.198 2.715", "H -2.941 -0.916 -0.095", "H -0.572 -3.566 -0.864", "H 1.466 2.888 0.103", "H 0.089 0.305 1.796", "H 0.546 1.932 1.764", "H 1.079 3.937 1.162", "H -1.002 1.477 2.140"], "saddle 2": ["C -0.542 1.155 -1.457", "C 0.210 -0.192 -1.411", "C 1.651 0.047 -0.916", "C 0.311 -0.751 -2.847", "Si -0.772 -1.392 -0.287", "O -0.145 -2.929 -0.019", "O -2.169 -0.830 0.504", "O 0.133 -0.932 1.290", "Si 1.086 -1.941 2.210", "F -1.797 -2.009 -1.552", "O 1.290 3.201 0.862", "O -0.034 1.300 2.197", "O -2.634 1.475 1.837", "H -1.562 1.040 -1.857", "H -0.624 1.615 -0.462", "H -0.007 1.868 -2.111", "H 1.686 0.550 0.058", "H 2.190 0.683 -1.640", "H 2.212 -0.897 -0.827", "H 0.923 -0.073 -3.467", "H 0.795 -1.742 -2.867", "H -0.673 -0.849 -3.325", "H -2.910 2.148 1.197", "H -2.537 0.637 1.312", "H 2.245 -2.470 1.458", "H 1.599 -1.081 3.308", "H 0.312 -3.048 2.814", "H -0.447 -3.600 -0.647", "H -2.958 -0.985 -0.036", "H 2.170 3.378 1.232", "H 0.063 0.211 1.707", "H 0.479 1.982 1.677", "H 1.461 2.901 -0.046", "H -1.007 1.530 2.111"], "intermediate 2": ["C 0.463 2.457 2.230", "C -0.214 1.726 1.048", "C -1.734 1.998 1.086", "C 0.355 2.320 -0.253", "Si 0.049 -0.146 1.285", "O -1.157 -1.207 0.771", "O 1.570 -0.708 1.693", "O 0.745 -0.457 -0.536", "Si 2.304 -0.916 -0.967", "F -0.513 -0.206 2.899", "O -0.952 -0.310 -2.437", "O -0.942 -2.920 -3.083", "O -0.566 -3.580 -0.471", "H 0.057 2.143 3.202", "H 1.552 2.283 2.244", "H 0.305 3.546 2.134", "H -2.250 1.531 0.232", "H -2.200 1.621 2.010", "H -1.925 3.084 1.037", "H -0.132 1.910 -1.149", "H 0.188 3.412 -0.258", "H 1.438 2.151 -0.347", "H -1.821 -1.381 1.455", "H 1.736 -0.789 2.643", "H 2.292 -0.916 -2.450", "H 3.288 0.071 -0.480", "H 2.615 -2.275 -0.482", "H -0.739 -2.724 -0.008", "H 0.063 -0.365 -1.299", "H -0.633 0.227 -3.178", "H -1.006 -1.244 -2.779", "H -1.787 -3.301 -3.366", "H -0.808 -3.239 -2.153", "H 0.358 -3.794 -0.270"], "saddle 3": ["C -0.453 -1.791 1.478", "C -0.938 -1.894 0.017", "C 0.076 -2.712 -0.808", "C -2.284 -2.657 0.020", "Si -1.191 -0.179 -0.757", "O -1.308 1.128 0.274", "O -0.541 0.107 -2.253", "O 1.044 0.254 -0.302", "Si 2.157 0.670 -1.466", "F -2.794 -0.210 -1.217", "O 1.669 1.066 2.128", "O -0.124 3.564 -0.318", "O 1.917 3.687 1.485", "H -0.410 -2.802 1.919", "H -1.136 -1.188 2.097", "H 0.552 -1.355 1.553", "H 1.070 -2.246 -0.817", "H 0.179 -3.721 -0.371", "H -0.253 -2.835 -1.852", "H -2.681 -2.802 -0.996", "H -3.052 -2.138 0.614", "H -2.133 -3.654 0.467", "H -2.222 1.383 0.479", "H -1.176 0.155 -2.982", "H 1.773 1.898 -2.200", "H 2.340 -0.453 -2.410", "H 3.440 0.931 -0.763", "H 1.246 0.538 0.640", "H 1.762 2.048 2.008", "H 0.920 0.951 2.733", "H -0.518 2.676 -0.150", "H 0.210 3.522 -1.227", "H 1.680 4.343 2.158", "H 1.180 3.717 0.821"], "the products' complex": ["C 0.396 -2.155 -0.774", "C 0.199 -2.116 0.757", "C 1.509 -2.547 1.452", "C -0.939 -3.081 1.155", "Si -0.242 -0.375 1.278", "O -1.734 0.016 0.753", "O 0.864 0.771 0.880", "O 0.881 1.484 -1.672", "Si 1.753 0.893 -2.951", "F -0.237 -0.298 2.903", "O -2.202 2.682 0.649", "O -1.473 2.630 -1.987", "O 0.137 3.287 1.884", "H 0.614 -3.189 -1.094", "H 1.245 -1.528 -1.088", "H -0.500 -1.818 -1.318", "H 1.785 -3.564 1.125", "H 2.346 -1.877 1.198", "H 1.405 -2.564 2.548", "H -0.670 -4.112 0.867", "H -1.885 -2.828 0.650", "H -1.121 -3.076 2.242", "H -1.996 0.973 0.739", "H 0.931 1.019 -0.085", "H 2.153 1.991 -3.867", "H 0.968 -0.106 -3.719", "H 2.957 0.255 -2.375", "H -2.091 2.052 -2.460", "H -2.989 3.102 1.027", "H -1.420 3.043 1.142", "H -0.015 1.912 -1.831", "H -1.829 2.692 -1.067", "H 0.542 2.445 1.574", "H 0.658 3.988 1.463"], "saddle 4": ["C -1.080 -2.362 -0.655", "C -0.591 -1.284 0.337", "C -0.059 -2.007 1.587", "C -1.792 -0.413 0.767", "Si 0.671 -0.155 -0.564", "O 0.788 1.460 -0.044", "O 1.785 -0.825 -1.642", "O -0.385 0.281 -1.876", "Si -0.283 0.356 -3.492", "F 2.017 -0.454 0.719", "O 0.654 2.224 2.416", "O -0.567 3.501 -1.357", "O 2.210 0.479 3.021", "H -1.834 -3.008 -0.169", "H -1.541 -1.923 -1.551", "H -0.254 -3.014 -0.985", "H 0.246 -1.304 2.375", "H 0.803 -2.651 1.358", "H -0.853 -2.650 2.009", "H -2.572 -1.044 1.230", "H -1.498 0.345 1.511", "H -2.251 0.112 -0.085", "H 0.264 2.090 -0.589", "H 2.590 -1.137 -1.206", "H 0.867 1.176 -3.964", "H -1.526 0.989 -4.014", "H -0.168 -0.987 -4.125", "H 2.177 0.010 2.115", "H -0.241 2.049 2.751", "H 0.643 1.967 1.428", "H -1.438 3.228 -1.685", "H -0.084 3.766 -2.155", "H 1.851 -0.141 3.679", "H 1.450 1.328 2.856"], "intermediate 3": ["C 1.380 -1.579 -1.325", "C -0.095 -1.144 -1.455", "C -0.934 -2.418 -1.681", "C -0.247 -0.229 -2.689", "Si -0.698 -0.178 0.075", "O -0.211 -0.662 1.615", "O 0.938 0.914 0.081", "O -1.436 1.301 -0.136", "Si -2.997 1.799 -0.267", "F -2.215 -0.964 0.270", "O 3.155 0.079 1.344", "O 1.349 0.758 3.330", "O 0.811 2.978 1.794", "H 1.649 -2.223 -2.181", "H 2.075 -0.728 -1.332", "H 1.559 -2.162 -0.406", "H -0.553 -2.957 -2.566", "H -1.995 -2.190 -1.858", "H -0.875 -3.106 -0.823", "H -1.297 0.061 -2.854", "H 0.347 0.693 -2.594", "H 0.098 -0.758 -3.595", "H 0.967 2.341 2.529", "H 0.813 1.752 0.609", "H -3.696 1.116 -1.384", "H -3.751 1.571 0.990", "H -2.965 3.256 -0.545", "H -0.850 -1.253 2.042", "H 1.769 0.508 0.455", "H 3.319 -0.876 1.313", "H 1.222 0.531 4.263", "H 0.714 0.199 2.815", "H 2.730 0.238 2.216", "H -0.079 3.331 1.949"], "saddle 5": ["C -0.439 1.196 -1.483", "C 0.295 -0.160 -1.408", "C 1.710 0.064 -0.839", "C 0.458 -0.722 -2.836", "Si -0.745 -1.348 -0.327", "O -2.168 -0.684 0.466", "O -0.335 -2.983 -0.274", "O 0.086 -1.099 1.202", "Si 0.925 -2.140 2.148", "F -1.887 -1.713 -1.619", "O 1.396 3.350 0.798", "O 0.205 1.384 2.348", "O -2.303 1.024 2.168", "H -1.436 1.095 -1.941", "H -0.573 1.647 -0.488", "H 0.138 1.911 -2.097", "H 1.696 0.551 0.143", "H 2.290 0.708 -1.525", "H 2.262 -0.884 -0.732", "H 1.097 -0.047 -3.433", "H 0.942 -1.713 -2.831", "H -0.505 -0.820 -3.355", "H -2.792 1.784 1.809", "H -2.244 0.189 1.339", "H 2.086 -2.750 1.451", "H 1.450 -1.356 3.297", "H 0.077 -3.230 2.697", "H -2.944 -0.648 -0.115", "H -0.723 -3.503 -0.991", "H 1.619 2.913 -0.039", "H 0.311 0.533 1.856", "H 0.602 2.083 1.777", "H 0.771 4.048 0.546", "H -1.324 1.320 2.291"]}, "run_times": ["search by a learned potential (OrbMol-v2) plus a model of solvation (34 atoms): 1,239 s on 32 vCPUs (AMD EPYC).", "convergence of saddles, with the descents to their ends, by B3LYP-D4 in C-PCM water, in PySCF, 7 runs (34 atoms): 597 to 1,139 s each on 16 vCPUs (AMD EPYC, Intel Xeon).", "relaxation of the lowest candidates by B3LYP-D4 in C-PCM water, in PySCF, 5 runs (34 atoms): 376 to 744 s each on 16 vCPUs (AMD EPYC, Intel Xeon).", "vibrations by B3LYP-D4 in C-PCM water, in PySCF, 10 runs (34 atoms): 738 to 1,137 s each on 32 vCPUs (AMD EPYC, Intel Xeon).", "def2-TZVPD single points in PySCF, in four functionals in SMD water, and in ωB97M-V also in C-PCM and a vacuum, 11 runs (34 atoms): 698 to 997 s each on 8 vCPUs (AMD EPYC, Intel Xeon).", "search by a learned potential (OrbMol-v2) plus a model of solvation, 3 runs (11 to 23 atoms): 190 to 444 s each on 16 vCPUs (AMD EPYC).", "relaxation of the lowest candidates by B3LYP-D4 in C-PCM water, in PySCF (23 atoms): 239 s on 8 vCPUs (AMD EPYC).", "vibrations by B3LYP-D4 in C-PCM water, in PySCF, 2 runs (19 to 23 atoms): 130 to 522 s each on 16 vCPUs (AMD EPYC).", "relaxation of the lowest candidates by B3LYP-D4 in C-PCM water, in PySCF, 4 runs (2 to 19 atoms): 12 to 179 s each on 4 vCPUs (AMD EPYC).", "vibrations by B3LYP-D4 in C-PCM water, in PySCF, 3 runs (2 to 11 atoms): 7 to 113 s each on 4 vCPUs (AMD EPYC).", "search by a learned potential (OrbMol-v2) plus a model of solvation, 2 runs (2 to 6 atoms): 11 to 18 s each on 4 vCPUs (AMD EPYC).", "def2-TZVPD single points in PySCF, in four functionals in SMD water, and in ωB97M-V also in C-PCM and a vacuum, 5 runs (2 to 23 atoms): 11 to 569 s each on 4 vCPUs (AMD EPYC, Intel Xeon)."]}